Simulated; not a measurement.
{"title": "On CoCl₂(10-14) with one added CoCl₂ unit, one Co atom takes 2 CH₃ in exchange for the surface's halide", "sort": "ligand exchange", "process": "A model of a step in thermal atomic layer etching. Materials and reagents are varied systematically, so this pair needn't be a known or workable etch.", "surface": "CoCl₂(10-14) with one added CoCl₂ unit. The reacting atom is the added Co. As prepared it has 4 Cl as neighbours, of which 1 Cl is terminal. But the starting surface here is a rebuilt form that a search found, 0.15 eV below the prepared one in r²SCAN+rVV10, in which the Co atom has moved 2.9 Å and has 4 Cl as neighbours.", "notation": "Each energy is that of its equation's right side less the left, so it's negative where energy is released. What isn't in square brackets is a gas.", "series": [{"series": "On chlorides, heavier halides and chlorinated surfaces, a metal atom takes 2 CH₃ in exchange for the surface's halide", "what_changes": "the surface", "here": "CoCl₂(10-14) with one added CoCl₂ unit"}, {"series": "On CoCl₂(10-14) with one added CoCl₂ unit, one Co atom takes 2 of an anionic ligand in exchange for the surface's halide", "what_changes": "the ligand", "here": "CH₃"}, {"series": "On CoCl₂(10-14) with one added CoCl₂ unit, one Co atom takes one CH₃ after another", "what_changes": "their number", "here": 2}, {"series": "On chlorides, heavier halides and chlorinated surfaces, a metal atom takes as many CH₃ as its valence", "what_changes": "the surface", "here": "CoCl₂(10-14) with one added CoCl₂ unit"}], "method": {"slab": "The slab was cut from the crystal, at r²SCAN+rVV10's lattice, as a stoichiometric and nonpolar one whose ending the learned potential PET-MAD chose. Both its sides were relaxed in r²SCAN+rVV10 before its lowest atoms were held. One formula unit was then put on top, in the lowest place that the potential found, as a model of a rough surface. Its ions start in high spin, all parallel. The searches for lower electronic states keep that order, and no Hubbard U is used. For this record DFT relaxed all but the 18 held atoms of the slab's 75 (Co₂₅Cl₅₀), in a periodic cell of 12.70 by 12.70 Å at 67° (1.49 nm²) that is 30 Å high.", "dft": "Plane-wave PAW DFT in our DFT code, with a cutoff of 570 eV (around which the plane waves fade out), the Γ point alone, Gaussian smearing of 0.02 eV and a dipole correction. Each gas is one molecule in a box, at the same cutoff. Structures were converged on r²SCAN+rVV10's own forces, to 0.03 eV/Å unless a doubt says otherwise, by our optimiser, in which a learned potential only chooses the next point. Each energy is then a single point with a search for lower electronic states, magnetic ones included. The values in HSE06-D3(BJ), rev-vdW-DF2, RPBE and ωB97M-V are such single points on r²SCAN+rVV10's structures, and not those methods' own minima or saddles. RPBE has no dispersion term, so can put a state that dispersion binds, as it does a large adsorbed molecule, far too high.", "search": "Each changed surface was searched with the potential PET-MAD-S 1.6, learned from r²SCAN without spin, with D3(BJ) added, in 288 to 576 relaxations from random starts, short hot dynamics, ligands placed anew and hops of anions. That potential was shown Mg in place of Co, and Zn for the reacting atom, and in a second search Co itself there, for low spin. The lowest forms were then annealed and ranked again by a second learned potential, for further starts. Only forms in which every ligand is whole and bonded to the reacting atom, and no other metal atom has moved by over 1.6 Å, were counted. Those counts include a deeper search, from new starts and with more moves of anions, for the surface with 2 CH₃ on its Co atom and 2 Cl fewer and the surface without its Co atom and 2 Cl. The vacancy was also searched without the limit on moves, which gained 0.1 eV at most. More starts were then made from these states' forms and their relatives' (with other ligands, or more or fewer, on this slab or a like one), and most were first relaxed and ranked with a second learned potential. Such a start led DFT to the given form of [the starting surface]. This record's counts and times leave out that ranking, and the starts that weren't kept. Molecules' shapes and spins were searched with the learned potential OrbMol-v2. DFT relaxed the lowest one or few of each, and its own lowest is given. A lower form may exist.", "crystal": "The bulk crystal is CoCl₂ in the space group R-3m, relaxed in r²SCAN+rVV10, with a 7×7×7 mesh of k-points. It starts as a ferromagnet, and its largest moment in μB ends at 2.7 in HSE06-D3(BJ), 2.5 in RPBE, 2.5 in rev-vdW-DF2, 2.6 in r²SCAN+rVV10 and 2.7 in ωB97M-V."}, "known_errors": ["This sort missed our check against the temperatures at which chlorosilanes and TiCl₄ begin to etch fluoride powders, which tests only an order. Over 17 cases, the energy of an atom's whole removal from one flat face in r²SCAN+rVV10 put 28 of 38 like pairs (74%) in the measured order, where the mark was 75% and chance gives 50%. Those cases rest on seven slabs, and no other ligand or sort of surface was tested.", "A search with twice the effort and another seed led DFT to a form of one of the changed surfaces over 0.1 eV lower in 11 of 46 repeated cases (by up to 1.33 eV). Those repeats were made without any deeper search. On halides, slabs with 1.5 to 2.1 times the atoms changed 12 cases' energies by 0.076 eV on average (2.1% of their mean size), and by at most 0.22. VASP, on the same structures and where it found the same total moments, changed 26 cases' energies by 0.035 eV on average (1.3% of their mean size), and by at most 0.18. A finer k-mesh changed 24 cases' energies by 0.007 eV on average (0.2% of their mean size), and by at most 0.08.", "With two or more ligands on the atom, one search alone can miss a far lower form. ", "Molecules and crystals passed our check of the changes between like cases, against measured or tabulated enthalpies, which include the vibrations that these energies lack. r²SCAN+rVV10's mean errors, with their shares of the enthalpies' mean size, were 0.17 eV (5%) for 19 sublimations of halides, 0.10 eV (9%) for 13 gaseous dimers and adducts, 0.31 eV (33%) for 9 gas reactions that each exchange two to four F for Cl (half of it from InF₃ alone) and 0.33 eV (35%) for 4 reactions that form gaseous acetylacetonates. In the first two groups its values mostly lie above the enthalpies. On r²SCAN+rVV10's structures the four shares were 4, 8, 50 and 52% in HSE06-D3(BJ); 11, 10, 39 and 46% in rev-vdW-DF2; 43, 42, 41 and 53% in RPBE; 4, 5, 35 and 24% in ωB97M-V.", "Energies are electronic ones, extrapolated to no smearing, with no zero-point, thermal or entropy terms and no spin–orbit coupling. They hold for this slab and coverage, and the slab's size wasn't varied for this case.", "These are differences between minima. No barrier was calculated, nor any decomposition of the ligands, and each gas is the one written molecule, though some would condense or form larger ones."], "values": [{"quantity": "energy to take up the last ligand from its acid", "definition": "[the surface with 1 CH₃ on its Co atom and 1 Cl fewer] + CH₄ → [the surface with 2 CH₃ on its Co atom and 2 Cl fewer] + HCl", "eV": {"r²SCAN+rVV10": 1.85, "HSE06-D3(BJ)": 2.84, "rev-vdW-DF2": 0.86, "RPBE": 1.13}, "agreement": "The 3 methods with dispersion agree on the sign, and span 1.98 eV, or 107% of r²SCAN+rVV10's value. RPBE, without dispersion, has the same sign as r²SCAN+rVV10."}, {"quantity": "energy for the atom to leave with its ligands", "definition": "[the surface with 2 CH₃ on its Co atom and 2 Cl fewer] → [the surface without its Co atom and 2 Cl] + Co(CH₃)₂", "eV": {"r²SCAN+rVV10": 1.76, "HSE06-D3(BJ)": 0.74, "rev-vdW-DF2": 2.5, "RPBE": 1.34}, "agreement": "The 3 methods with dispersion agree on the sign, and span 1.76 eV, or 100% of r²SCAN+rVV10's value. RPBE, without dispersion, has the same sign as r²SCAN+rVV10."}, {"quantity": "energy for the atom to leave as its plain halide", "definition": "[the starting surface] → [the surface without its Co atom and 2 Cl] + CoCl₂", "eV": {"r²SCAN+rVV10": 1.56, "HSE06-D3(BJ)": 1.38, "rev-vdW-DF2": 1.44, "RPBE": 0.37, "ωB97M-V": 1.33}, "agreement": "The 4 methods with dispersion agree on the sign, and span 0.23 eV, or 15% of r²SCAN+rVV10's value. RPBE, without dispersion, has the same sign as r²SCAN+rVV10."}, {"quantity": "energy of the whole removal from this site", "definition": "[the starting surface] + 2 CH₄ → [the surface without its Co atom and 2 Cl] + Co(CH₃)₂ + 2 HCl", "eV": {"r²SCAN+rVV10": 5.57, "HSE06-D3(BJ)": 5.38, "rev-vdW-DF2": 5.29, "RPBE": 4.2, "ωB97M-V": 5.33}, "agreement": "The 4 methods with dispersion agree on the sign, and span 0.28 eV, or 5% of r²SCAN+rVV10's value. RPBE, without dispersion, has the same sign as r²SCAN+rVV10."}, {"quantity": "energy of the whole removal from the bulk crystal", "definition": "[one Co atom's share of the bulk crystal] + 2 CH₄ → Co(CH₃)₂ + 2 HCl", "eV": {"r²SCAN+rVV10": 6.31, "HSE06-D3(BJ)": 6.35, "rev-vdW-DF2": 5.74, "RPBE": 4.6, "ωB97M-V": 6.37}, "agreement": "The 4 methods with dispersion agree on the sign, and span 0.63 eV, or 10% of r²SCAN+rVV10's value. RPBE, without dispersion, has the same sign as r²SCAN+rVV10."}], "notes": ["For the surface with 1 CH₃ on its Co atom and 1 Cl fewer, a form whose total moment is 2 μB smaller lies only 0.26 eV higher in r²SCAN+rVV10. The other methods didn't calculate it.", "With 1 CH₃, the Co atom has moved 2.9 Å from its place in the rebuilt surface.", "For the surface with 2 CH₃ on its Co atom and 2 Cl fewer, a form whose total moment is 2 μB larger lies only 0.25 eV higher in r²SCAN+rVV10. The other methods didn't calculate it.", "In RPBE and rev-vdW-DF2 a slab has next to no gap where r²SCAN+rVV10 gives it one, so those values are less sure.", "HSE06-D3(BJ)'s values are less sure, since the program warned of the starting surface, the surface with 1 CH₃ on its Co atom and 1 Cl fewer, the surface with 2 CH₃ on its Co atom and 2 Cl fewer and the surface without its Co atom and 2 Cl (dispersion reference change).", "RPBE's values are less sure, since the program warned of the surface with 1 CH₃ on its Co atom and 1 Cl fewer (lower energy magnetic state)."], "states": {"about": "All of these are r²SCAN+rVV10's, unless a key names another method. An atom's number is its place in the cell, and a bonded neighbour is any atom within about 1.3 times the sum of the covalent radii. Atoms' moments are Hirshfeld's. A slab's gap and edges are those of the whole thin slab at its k-points, surface states and underside included, so they aren't the material's own. Where a molecule has no bound empty level, its LUMO is a state of its box. The dipole is the whole cell's, and is positive where its positive end is on top. Numbers differ from state to state. Positions are those of the reacting atom, its ligands and their bonded neighbours, or of the atoms around a vacancy, with the vacuum along +z.", "each": [{"state": "the starting surface", "formula": "Co₂₅Cl₅₀", "other_starts_relaxed_by_dft_lie_higher_by_eV": [0.15], "bonded_neighbours_Å": {"Co73": "Cl74 2.19, Cl75 2.19, Cl63 2.30, Cl45 2.39"}, "bonds_that_tie_it_to_the_surface_Å": {"Co73": [2.19, 2.19, 2.3, 2.39]}, "bader_charges_e": {"Co73": 1.1}, "moments_muB": {"cell": 75.0, "Co73": 2.51, "sizes on the other Co": "2.62 to 2.64"}, "gap_eV": {"r²SCAN+rVV10": 1.24, "HSE06-D3(BJ)": 3.71}, "band_edges_from_the_vacuum_eV": {"r²SCAN+rVV10": {"highest_filled": -6.59, "lowest_empty": -5.35}, "HSE06-D3(BJ)": {"highest_filled": -7.79, "lowest_empty": -4.08}}, "dipole_e_Å": -0.15, "positions_Å": "Cl45 9.24 -4.32 13.93; Cl63 7.39 -1.58 14.16; Co73 8.33 -3.00 15.70; Cl74 10.11 -1.91 16.36; Cl75 6.64 -4.23 16.36"}, {"state": "the surface with 1 CH₃ on its Co atom and 1 Cl fewer", "formula": "Co₂₅CH₃Cl₄₉", "other_starts_relaxed_by_dft_lie_higher_by_eV": [0.0, 0.0, 0.1, 0.26, 0.62, 0.62], "bonded_neighbours_Å": {"Co72": "C75 1.94, Cl73 2.30, Cl62 2.45, Cl61 2.45"}, "bonds_that_tie_it_to_the_surface_Å": {"Co72": [2.3, 2.45, 2.45]}, "ligands'_bonds_to_metal_atoms_Å": ["CH₃: C75–Co72 1.94"], "rise_from_its_starting_place_Å": -0.13, "bader_charges_e": {"Co72": 1.02, "C75": -0.34, "sum over the ligands": -0.36}, "moments_muB": {"cell": 75.0, "Co72": 2.62, "sizes on the other Co": "2.62 to 2.64"}, "gap_eV": {"r²SCAN+rVV10": 0.6, "HSE06-D3(BJ)": 2.57}, "dipole_e_Å": -0.19}, {"state": "the surface with 2 CH₃ on its Co atom and 2 Cl fewer", "formula": "Co₂₅C₂H₆Cl₄₈", "other_starts_relaxed_by_dft_lie_higher_by_eV": [0.05, 0.06, 0.07, 0.08, 0.25, 0.28], "bonded_neighbours_Å": {"Co73": "C74 1.92, C78 1.92, Cl63 2.29, Cl45 2.35"}, "bonds_that_tie_it_to_the_surface_Å": {"Co73": [2.29, 2.35]}, "ligands'_bonds_to_metal_atoms_Å": ["CH₃: C74–Co73 1.92", "CH₃: C78–Co73 1.92"], "rise_from_its_starting_place_Å": -0.26, "bader_charges_e": {"Co73": 0.76, "C74": -0.23, "C78": -0.24, "sum over the ligands": -0.36}, "moments_muB": {"cell": 73.0, "Co73": 1.75, "sizes on the other Co": "2.39 to 2.64"}, "gap_eV": {"r²SCAN+rVV10": 0.79, "HSE06-D3(BJ)": 1.9}, "band_edges_from_the_vacuum_eV": {"r²SCAN+rVV10": {"highest_filled": -5.71, "lowest_empty": -4.92}, "HSE06-D3(BJ)": {"highest_filled": -5.84, "lowest_empty": -3.94}}, "dipole_e_Å": 0.19, "positions_Å": "Cl45 9.18 -4.25 13.76; Cl63 7.36 -1.54 13.82; Co73 8.23 -2.91 15.45; C74 8.04 -1.59 16.84; H75 6.98 -1.67 17.10; H76 8.67 -1.80 17.69; H77 8.24 -0.62 16.39; C78 8.48 -4.29 16.76; H79 9.54 -4.26 17.01; H80 7.87 -4.13 17.65; H81 8.24 -5.24 16.28"}, {"state": "CH₄", "formula": "CH₄", "bonded_neighbours_Å": {"H1": "C2 1.09"}, "bader_charges_e": {"H1": -0.01, "C2": 0.02}}, {"state": "HCl", "formula": "HCl", "bonded_neighbours_Å": {"H1": "Cl2 1.28"}, "bader_charges_e": {"H1": 0.29, "Cl2": -0.29}}, {"state": "the surface without its Co atom and 2 Cl", "formula": "Co₂₄Cl₄₈", "other_starts_relaxed_by_dft_lie_higher_by_eV": [1.27], "bonded_neighbours_Å": {"Cl62": "Co15 2.32, Co17 2.32", "Cl45": "Co7 2.42, Co17 2.49, Co15 2.49", "Co17": "Cl62 2.32, Cl63 2.32, Cl47 2.35, Cl49 2.49, Cl45 2.49", "Co15": "Cl62 2.32, Cl72 2.32, Cl44 2.35, Cl60 2.49, Cl45 2.49", "Cl72": "Co10 2.32, Co15 2.32", "Co10": "Cl61 2.32, Cl72 2.32, Cl58 2.35, Cl60 2.49, Cl59 2.49"}, "moments_muB": {"cell": 72.0, "sizes on the other Co": "2.62 to 2.64"}, "gap_eV": {"r²SCAN+rVV10": 1.56, "HSE06-D3(BJ)": 3.9}, "dipole_e_Å": 0.01, "positions_Å": "Co10 17.50 11.90 13.64; Co15 14.56 9.95 13.64; Co17 11.62 8.00 13.64; Cl45 14.06 7.51 13.74; Cl62 12.31 10.15 14.15; Cl72 15.25 12.10 14.15"}, {"state": "Co(CH₃)₂", "formula": "CoC₂H₆", "other_starts_relaxed_by_dft_lie_higher_by_eV": [0.32], "bonded_neighbours_Å": {"Co1": "C2 1.95, C6 1.95"}, "bader_charges_e": {"Co1": 0.75, "C2": -0.38, "C6": -0.38}, "moments_muB": {"molecule": 3.0, "Co1": 2.64, "C2": 0.13, "C6": 0.13}, "homo_lumo_gap_eV": {"r²SCAN+rVV10": 1.98, "HSE06-D3(BJ)": 3.53}, "positions_Å": "Co1 8.54 7.53 8.53; C2 6.86 7.39 7.54; H3 6.76 6.37 7.17; H4 6.04 7.62 8.22; H5 6.85 8.09 6.70; C6 10.19 8.55 8.46; H7 10.31 9.09 9.41; H8 11.03 7.86 8.33; H9 10.18 9.27 7.64"}, {"state": "CoCl₂", "formula": "CoCl₂", "bonded_neighbours_Å": {"Co1": "Cl2 2.06, Cl3 2.06"}, "bader_charges_e": {"Co1": 1.06, "Cl3": -0.53}, "moments_muB": {"molecule": 3.0, "Co1": 2.58, "Cl2": 0.21, "Cl3": 0.21}}]}, "run_times": ["r²SCAN+rVV10 relaxation in our DFT code, with the learned potential PET-MAD choosing the steps, 22 runs (72 to 81 atoms): 349 to 4,920 s each on 16 vCPUs (AMD EPYC, AMD EPYC 9755, Intel Xeon).", "r²SCAN+rVV10 single point in our DFT code, with a search for lower electronic states, 22 runs (72 to 81 atoms): 265 to 1,628 s each on 16 vCPUs (AMD EPYC, AMD EPYC 9755, Intel Xeon, Intel Xeon 6975P-C).", "search for low forms with the learned potential PET-MAD and D3(BJ), 9 runs (72 to 81 atoms): 427 to 1,776 s each on 16 vCPUs (AMD EPYC, Intel Xeon).", "search for low forms with the learned potential PET-MAD and D3(BJ) (75 atoms): 936 s on 32 vCPUs (AMD EPYC).", "rev-vdW-DF2 single point in our DFT code, with a search for lower electronic states, 5 runs (72 to 81 atoms): 110 to 896 s each on 16 vCPUs (AMD EPYC, AMD EPYC 9755, Intel Xeon).", "RPBE single point in our DFT code, with a search for lower electronic states, 5 runs (72 to 81 atoms): 76 to 954 s each on 16 vCPUs (AMD EPYC, AMD EPYC 9755, Intel Xeon).", "HSE06-D3(BJ) single point in our DFT code, with a search for lower electronic states, 3 runs (72 to 75 atoms): 45 to 46 s each on one H100.", "ωB97M-V single point in our DFT code, with a search for lower electronic states, 2 runs (72 to 75 atoms): 138 to 149 s each on one H100.", "anneals by molecular dynamics, and relaxations with a learned potential, and not DFT, 4 runs (72 to 81 atoms): 70 to 137 s each on one shared H100.", "HSE06-D3(BJ) single point in our DFT code, with a search for lower electronic states, 2 runs (78 to 81 atoms): 2,699 to 2,885 s each on 16 vCPUs (Intel Xeon).", "search for a molecule's low forms with the learned potential OrbMol-v2, 4 runs (2 to 9 atoms): 9 to 17 s each on 8 vCPUs (AMD EPYC, Intel Xeon).", "r²SCAN+rVV10 relaxation of a molecule in our DFT code, with the learned potential OrbMol-v2 choosing the steps, 5 runs (2 to 9 atoms): 12 to 272 s each on 16 vCPUs (AMD EPYC).", "r²SCAN+rVV10 single point of a molecule in our DFT code, with a search for lower electronic states, 5 runs (2 to 9 atoms): 34 to 156 s each on 8 vCPUs (AMD EPYC).", "rev-vdW-DF2 single point of a molecule in our DFT code, with a search for lower electronic states, 4 runs (2 to 9 atoms): 21 to 61 s each on 8 vCPUs (AMD EPYC).", "RPBE single point of a molecule in our DFT code, with a search for lower electronic states, 4 runs (2 to 9 atoms): 9 to 41 s each on 8 vCPUs (AMD EPYC).", "HSE06-D3(BJ) single point of a molecule in our DFT code, with a search for lower electronic states, 2 runs (2 to 5 atoms): 17 to 21 s each on 8 vCPUs (AMD EPYC).", "ωB97M-V single point of a molecule in our DFT code, with a search for lower electronic states, 2 runs (2 to 5 atoms): 60 to 72 s each on 8 vCPUs (AMD EPYC).", "ωB97M-V single point in our DFT code, with a search for lower electronic states (72 atoms): 126 s on one H200.", "HSE06-D3(BJ) single point of a molecule in our DFT code, with a search for lower electronic states (9 atoms): 18 s on one H100.", "ωB97M-V single point of a molecule in our DFT code, with a search for lower electronic states (9 atoms): 38 s on one H100.", "HSE06-D3(BJ) single point of a molecule in our DFT code, with a search for lower electronic states (3 atoms): 17 s on one H200.", "ωB97M-V single point of a molecule in our DFT code, with a search for lower electronic states (3 atoms): 27 s on one H200.", "r²SCAN+rVV10 single point of the bulk crystal in our DFT code, with a search for lower electronic states (3 atoms): 8 s on 16 vCPUs (AMD EPYC).", "rev-vdW-DF2 single point of the bulk crystal in our DFT code, with a search for lower electronic states (3 atoms): 6 s on 16 vCPUs (AMD EPYC).", "RPBE single point of the bulk crystal in our DFT code, with a search for lower electronic states (3 atoms): 6 s on 16 vCPUs (AMD EPYC).", "HSE06-D3(BJ) single point of the bulk crystal in our DFT code, with a search for lower electronic states (3 atoms): 100 s on 16 vCPUs (AMD EPYC).", "ωB97M-V single point of the bulk crystal in our DFT code, with a search for lower electronic states (3 atoms): 30 s on one H200."]}